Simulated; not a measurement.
{"formula": "C24H30O18P6Tb2", "space_group": "P-1", "property": "band gap under pressure", "method": {"name": "r²SCAN+rVV10, from cells of slightly less and more volume with the shape and atoms relaxed, at 0 K", "program": "our DFT code", "known_error": "In our tests of r²SCAN on nine mostly stiff crystals without moments, the gap's dE/d ln V was on average 1.0 eV from the measured one and its dE/dP 7 meV per GPa, though a soft crystal's error per GPa can be many times that; none of those tests used our PAW files with 4f in the core."}, "notes": ["With 4f held in the core, the band edges are those of the other electrons, and the real crystal may have a 4f level between them.", "The remaining notes are on the crystal's structure and ground state.", "Tb is calculated as trivalent, with its 4f electrons held in the core, so their moment and levels are left out. Its PAW file is pslibrary's, regenerated with an added f projector that was set by agreement with VASP.", "Tb's filled 4f level can really lie above the anions' bands, and narrow the gap greatly.", "The gap in r²SCAN+rVV10 is usually too narrow, unless a real 4f level lies inside it."], "values": {"gap_slope_with_pressure_meV_per_GPa": -73.5, "gap_slope_with_log_volume_eV": 1.28, "least_direct_gap_slope_with_log_volume_eV": 1.23, "hydrostatic_bulk_modulus_GPa": 17.4}, "structure": {"cell": {"a": 8.929, "b": 9.316, "c": 12.034, "alpha": 67.91, "beta": 70.1, "gamma": 64.64}, "sites": [["Tb", "2i", 0.1579, 0.2023, 0.0065], ["H", "2i", 0.0388, 0.7465, 0.4985], ["H", "2i", 0.1025, 0.938, 0.7797], ["H", "2i", 0.0911, 0.867, 0.6057], ["H", "2i", 0.125, 0.3968, 0.3148], ["H", "2i", 0.173, 0.5416, 0.6938], ["H", "2i", 0.184, 0.0818, 0.4346], ["H", "2i", 0.2455, 0.7391, 0.3082], ["H", "2i", 0.2944, 0.5904, 0.2314], ["H", "2i", 0.3033, 0.2508, 0.6022], ["H", "2i", 0.3299, 0.8377, 0.9969], ["H", "2i", 0.3861, 0.4294, 0.7037], ["H", "2i", 0.3688, 0.9552, 0.7023], ["H", "2i", 0.416, 0.658, 0.894], ["H", "2i", 0.3967, 0.4687, 0.4359], ["H", "2i", 0.4206, 0.1854, 0.3166], ["C", "2i", 0.0208, 0.6382, 0.4996], ["C", "2i", 0.0708, 0.4424, 0.396], ["C", "2i", 0.0933, 0.5825, 0.3942], ["C", "2i", 0.1907, 0.674, 0.2826], ["C", "2i", 0.2236, 0.8391, 0.5587], ["C", "2i", 0.2873, 0.5509, 0.7009], ["C", "2i", 0.2754, 0.9606, 0.4633], ["C", "2i", 0.3409, 0.6826, 0.5964], ["C", "2i", 0.4455, 0.9306, 0.4045], ["C", "2i", 0.4366, 0.2254, 0.5578], ["C", "2i", 0.4997, 0.9366, 0.6975], ["C", "2i", 0.4891, 0.3476, 0.4634], ["P", "2i", 0.0584, 0.8275, 0.1776], ["P", "2i", 0.242, 0.5837, 0.8484], ["P", "2i", 0.4888, 0.0666, 0.1552], ["O", "2i", 0.0112, 0.2577, 0.8669], ["O", "2i", 0.0888, 0.0572, 0.7439], ["O", "2i", 0.1027, 0.751, 0.8552], ["O", "2i", 0.1588, 0.931, 0.0753], ["O", "2i", 0.1907, 0.4438, 0.9458], ["O", "2i", 0.3051, 0.1177, 0.1522], ["O", "2i", 0.3946, 0.0935, 0.8773], ["O", "2i", 0.4154, 0.5796, 0.8567], ["O", "2i", 0.4388, 0.7909, 0.9396]], "relaxed_in": "r²SCAN+rVV10", "starting_structure": "a measured one from the Crystallography Open Database"}, "ground_state": {"method": "r²SCAN+rVV10", "program": "our DFT code", "energy_above_hull_meV_per_atom": 87, "band_gap_eV": 4.16, "magnetic_order_without_4f_moments": "none"}, "notes_on_the_results": {"notes": ["With 2% less and more volume (steps of 0.02 in ln V), and the shape and atoms relaxed, the pressure changes by +0.37 and −0.33 GPa, which is a bulk modulus of 17.4 GPa. Each 1% of volume changes a by 0.43%, b by 0.35% and c by 0.28%, and the angles too.", "The r²SCAN+rVV10 gap changes by −26 meV when squeezed and by +25 meV when stretched, so dE/d ln V is 1.28 eV and dE/dP is −73.5 meV per GPa.", "The least direct gap changes by −24 meV when squeezed and by +25 meV when stretched, so its dE/d ln V is 1.23 eV and its dE/dP is −70.6 meV per GPa."]}, "run_times": {"this_property": ["Our DFT code, r²SCAN+rVV10 relaxation in a fixed cell, 11 runs (80 atoms, 60 k-points): from 1.9 min (5 steps) to 7.1 min (9 steps) on 16 vCPUs, summing to 42 min.", "Our DFT code, r²SCAN+rVV10 single point with band energies, 3 runs (80 atoms, 12 k-points): from 43 s (bands at 65 k-points) to 78 s (bands at 66 k-points) on 16 vCPUs, summing to 3.0 min.", "Together these used 12 vCPU-hours."]}}